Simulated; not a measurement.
{"material": "amorphous SiO₂/largely crystalline HfO₂ with an oxide layer of 50% Ca and 50% Sr", "family": "dipole layers between amorphous silica and largely crystalline hafnia", "design": {"dopant": "Sr", "codopant": "Ca", "share": 50}, "added_cations_1e14_per_cm2": {"Ca": 3.63, "Sr": 3.63}, "method": "Learned potentials made this structure. NEP89 quenched the two films, and PET-MAD relaxed them, and then, with every mass set to 25 u, melted the middle of the stack at 5000 K, held it at 3200 K for 4.5 ps, cooled it to 1400 K in 9 ps and then to 100 K, and relaxed it. r²SCAN at 500 eV (PAW, Γ point, dipole correction) then relaxed it for up to 12 steps, towards 0.12 eV/Å. Atoms tagged 0 stayed where the potentials put them, and those tagged 2 moved as one body. The undoped stacks' and crystalline oxides' values were calculated beforehand in the DFT code, with the same PAW files. A threshold shift is the vacuum step of a blank, which is the same stack with a layer of HfO₂, less this stack's.", "check_against_measurements": "This method missed its check: for six elements, differences between mean shifts were 0.32 V off, where 0.25 was allowed and predicting no change gives 0.44. That supports a large change's direction, and not its size. The other quantities are unchecked. No measured shift was compared for Ca. Measured with Sr alone, in other stacks: the most negative of five caps of unknown dose (Kirsch et al., Applied Physics Letters, 2008), whose shifts were 0.25 to 0.6 V in size (Sivasubramani et al., VLSI Symposium 2007).", "limits": "There is no silicon channel, gate metal or fixed charge, and the layer was put at the interface by hand. The potentials have no explicit long-range electrostatics. PET-MAD's energies favour large dipoles more than r²SCAN's do, so it probably exaggerates differences between layers. The slab's free faces can set its gap. The melt's height is fixed by an assumed volume for each oxide, which the added thickness mostly repeats.", "note": "This is one small glass. Its step scatters from glass to glass by 0.6 to 1.2 V, depending on the layer, so only the mean of many is a prediction. A state's shares are as the DFT code divides it among the atoms, and another division would give other shares.", "zero_of_the_shifts": "The blank only adds HfO₂ to HfO₂, which should shift nothing, yet its vacuum step lies 0.26 ± 0.05 V from that of the stack with no layer, for an unknown cause. So the zero of these shifts is unsure by about that much, and those from the blank were mostly more negative than the measured ones.", "threshold_shift_of_all_cells_V": {"mean": -1.178, "standard_error": 0.075, "cells": 127, "mean_from_the_stack_with_no_layer": -0.917}, "r2SCAN": {"vacuum_step_hafnia_less_silica_eV": -0.516, "slab_gap_eV": 4.331, "highest_filled_state_shares": {"Si": 0.0, "O": 0.95, "Hf": 0.05, "Ca": 0.0, "Sr": 0.0}, "lowest_empty_state_shares": {"Si": 0.1, "O": 0.57, "Hf": 0.16, "Ca": 0.11, "Sr": 0.06}, "threshold_shift_V": -1.566, "largest_force_left_eV_per_angstrom": 0.071, "dopants": {"Ca": {"effective_coordination_number": 4.67, "oxygen_bond_angstrom": 2.325, "share_of_its_oxygens_on_Si": 0.82, "share_of_its_oxygens_on_Hf": 0.29}, "Sr": {"effective_coordination_number": 5.2, "oxygen_bond_angstrom": 2.503, "share_of_its_oxygens_on_Si": 0.53, "share_of_its_oxygens_on_Hf": 0.68}}, "Si_O_Si_bridges": 39, "oxygens_on_one_Si": 18, "O_O_bonds": 0}, "structure_from_the_learned_potentials": {"cell_angstrom": [10.5, 10.5, 29.0], "elements": "Si Si Si O O Si O Si O O O O O Si O Si O Si O O O Si O O Si O O O O O Si Si Si O Si Si O Si O O O O Si O Si O O O O O Si Si O O O Si Si O O O Si O O Si O O O O O O O O Hf O O O Hf O O O O O O O O O O O Hf Hf O O O O Hf O Hf Hf Hf Hf Hf O O O O Hf O Hf O Hf Hf O O O O Hf O O Hf O Hf Hf Hf O O Hf Hf O Hf Hf O O O O Hf O O O O O O O O O O Ca Sr O O Sr Ca O O Ca O Sr Ca O O Sr", "tags": "1000001001111010101000100000111111001100000110100011111111101111011010001222122122122221111112211121212112121222112111222112211122122121112212211111111111111111", "positions_angstrom": [[4.233, 6.465, 12.09], [4.351, 6.326, 9.05], [2.448, 8.462, 8.201], [2.838, 4.144, 6.361], [7.627, 9.33, 5.503], [5.653, 1.527, 7.95], [5.103, 0.817, 9.304], [7.677, 0.293, 6.198], [6.146, 0.677, 6.631], [7.458, 4.513, 11.989], [8.324, 6.912, 12.928], [3.799, 6.328, 10.54], [3.457, 7.794, 12.619], [7.079, 5.138, 6.303], [7.751, 10.121, 11.634], [1.261, 4.443, 6.611], [2.059, 3.926, 10.66], [0.442, 7.311, 6.552], [3.973, 9.92, 11.125], [1.574, 8.473, 6.818], [0.241, 3.421, 5.81], [9.214, 2.897, 6.126], [6.116, 1.352, 16.214], [8.537, 1.519, 5.467], [8.112, 7.9, 6.133], [5.745, 7.101, 8.892], [7.882, 7.853, 7.754], [10.353, 6.924, 8.002], [9.971, 3.726, 10.466], [10.302, 0.183, 11.988], [0.117, 7.527, 9.539], [9.156, 10.124, 10.913], [7.424, 6.098, 11.783], [0.489, 6.135, 10.358], [7.291, 6.694, 8.743], [4.309, 4.074, 7.039], [4.77, 9.932, 13.541], [8.05, 6.934, 14.564], [3.362, 9.729, 8.549], [4.557, 2.524, 7.352], [8.149, 4.062, 5.742], [8.451, 0.153, 7.615], [8.473, 1.536, 8.484], [9.629, 8.676, 10.227], [3.659, 0.23, 9.755], [7.405, 5.312, 7.895], [1.476, 8.405, 9.486], [3.285, 7.091, 8.115], [7.002, 2.208, 8.554], [9.685, 7.836, 5.699], [3.59, 9.402, 12.637], [6.839, 2.512, 15.33], [7.874, 6.55, 10.257], [3.654, 5.277, 12.971], [8.236, 2.954, 16.099], [0.977, 0.609, 13.036], [2.669, 2.519, 11.249], [9.061, 0.999, 9.917], [8.129, 5.394, 15.094], [4.376, 4.826, 8.474], [2.959, 6.726, 16.196], [5.86, 6.533, 12.087], [1.631, 2.022, 12.472], [0.702, 4.496, 9.858], [0.984, 4.418, 8.23], [2.564, 1.375, 10.044], [4.176, 2.48, 11.809], [9.368, 2.627, 7.724], [0.555, 0.827, 14.566], [7.318, 6.586, 5.569], [1.026, 5.926, 5.973], [5.529, 4.662, 6.114], [4.286, 1.246, 17.646], [3.77, 6.374, 21.711], [6.257, 1.128, 23.47], [3.77, 9.873, 21.712], [6.529, 2.82, 19.473], [6.299, 6.374, 21.513], [1.052, 6.37, 21.534], [2.783, 10.178, 18.422], [6.256, 4.625, 23.467], [3.457, 1.12, 23.53], [5.105, 1.181, 19.799], [8.696, 8.122, 23.533], [1.011, 4.62, 23.49], [6.257, 8.13, 23.463], [9.026, 2.867, 21.718], [0.09, 3.183, 17.535], [6.705, 9.86, 19.291], [1.058, 9.71, 19.366], [2.289, 8.041, 19.719], [7.679, 1.185, 19.247], [7.62, 4.47, 19.393], [6.298, 9.881, 21.509], [2.308, 6.371, 23.113], [5.908, 3.879, 15.244], [1.019, 6.346, 19.364], [6.132, 5.65, 16.164], [10.144, 1.119, 22.013], [9.022, 7.98, 17.699], [7.549, 9.872, 23.098], [6.975, 2.085, 13.731], [1.053, 9.872, 21.532], [3.836, 8.12, 16.388], [5.075, 4.65, 19.934], [2.308, 2.87, 23.113], [5.212, 6.254, 17.972], [10.141, 4.619, 22.016], [7.726, 7.99, 19.403], [7.549, 6.372, 23.1], [2.308, 9.871, 23.114], [9.026, 9.87, 21.716], [10.281, 8.057, 19.78], [5.28, 3.167, 17.872], [6.301, 2.87, 21.51], [1.044, 3.066, 19.329], [2.557, 6.466, 17.805], [3.874, 5.36, 16.029], [7.549, 2.868, 23.099], [3.456, 8.121, 23.53], [4.888, 4.624, 21.994], [3.83, 8.363, 18.47], [6.694, 6.224, 19.405], [1.054, 2.865, 21.531], [3.772, 2.872, 21.714], [9.548, 4.65, 16.484], [3.844, 4.612, 18.332], [0.146, 9.402, 17.551], [4.887, 8.125, 21.992], [4.889, 1.123, 21.993], [2.765, 2.755, 18.075], [1.012, 8.123, 23.49], [8.695, 4.618, 23.531], [10.39, 4.636, 19.928], [10.142, 8.121, 22.015], [5.234, 9.855, 17.907], [0.29, 1.13, 19.677], [2.334, 4.716, 19.62], [1.013, 1.123, 23.49], [8.699, 1.118, 23.532], [10.301, 6.236, 17.677], [9.026, 6.371, 21.721], [3.455, 4.623, 23.528], [5.204, 8.148, 19.886], [7.814, 9.59, 17.509], [1.818, 9.611, 15.738], [1.874, 2.76, 15.582], [8.909, 7.925, 15.485], [2.1, 9.899, 13.085], [5.963, 9.517, 15.593], [8.836, 2.733, 11.953], [6.414, 7.16, 14.887], [1.808, 7.157, 15.198], [5.909, 0.703, 12.102], [0.317, 4.553, 15.046], [9.204, 1.059, 17.338], [5.464, 3.892, 13.004], [7.655, 6.254, 17.43], [3.286, 0.858, 16.033], [1.227, 5.964, 13.263]]}, "structure_after_r2SCAN": {"cell_angstrom": [10.5, 10.5, 29.0], "elements": "Si Si Si O O Si O Si O O O O O Si O Si O Si O O O Si O O Si O O O O O Si Si Si O Si Si O Si O O O O Si O Si O O O O O Si Si O O O Si Si O O O Si O O Si O O O O O O O O Hf O O O Hf O O O O O O O O O O O Hf Hf O O O O Hf O Hf Hf Hf Hf Hf O O O O Hf O Hf O Hf Hf O O O O Hf O O Hf O Hf Hf Hf O O Hf Hf O Hf Hf O O O O Hf O O O O O O O O O O Ca Sr O O Sr Ca O O Ca O Sr Ca O O Sr", "tags": "1000001001111010101000100000111111001100000110100011111111101111011010001222122122122221111112211121212112121222112111222112211122122121112212211111111111111111", "positions_angstrom": [[4.307, 6.468, 12.042], [4.351, 6.326, 9.05], [2.448, 8.462, 8.201], [2.838, 4.144, 6.361], [7.627, 9.33, 5.503], [5.653, 1.527, 7.95], [5.08, 0.839, 9.302], [7.677, 0.293, 6.198], [6.146, 0.677, 6.631], [7.435, 4.445, 11.822], [8.459, 6.798, 12.717], [3.771, 6.343, 10.522], [3.57, 7.795, 12.602], [7.079, 5.138, 6.303], [7.693, 9.902, 11.52], [1.261, 4.443, 6.611], [2.011, 3.914, 10.68], [0.442, 7.311, 6.552], [3.924, 9.918, 11.06], [1.574, 8.473, 6.818], [0.241, 3.421, 5.81], [9.214, 2.897, 6.126], [6.191, 1.15, 15.861], [8.537, 1.519, 5.467], [8.112, 7.9, 6.133], [5.745, 7.101, 8.892], [7.882, 7.853, 7.754], [10.353, 6.924, 8.002], [9.945, 3.71, 10.436], [10.248, 0.067, 11.957], [0.124, 7.507, 9.528], [9.11, 10.057, 10.861], [7.467, 6.028, 11.652], [0.491, 6.113, 10.341], [7.291, 6.694, 8.743], [4.309, 4.074, 7.039], [4.825, 9.974, 13.411], [8.171, 6.757, 14.332], [3.362, 9.729, 8.549], [4.557, 2.524, 7.352], [8.149, 4.062, 5.742], [8.451, 0.153, 7.615], [8.473, 1.536, 8.484], [9.632, 8.654, 10.147], [3.62, 0.257, 9.725], [7.405, 5.312, 7.895], [1.491, 8.377, 9.491], [3.285, 7.091, 8.115], [7.002, 2.208, 8.554], [9.685, 7.836, 5.699], [3.62, 9.402, 12.58], [6.916, 2.342, 15.038], [7.969, 6.518, 10.177], [3.754, 5.246, 12.882], [8.284, 2.785, 15.838], [0.929, 0.501, 12.977], [2.584, 2.466, 11.195], [9.017, 0.977, 9.926], [8.208, 5.192, 14.768], [4.376, 4.826, 8.474], [3.067, 6.529, 15.854], [5.927, 6.537, 11.921], [1.552, 1.934, 12.403], [0.671, 4.482, 9.841], [0.984, 4.418, 8.23], [2.48, 1.371, 9.95], [4.093, 2.391, 11.72], [9.368, 2.627, 7.724], [0.507, 0.704, 14.503], [7.318, 6.586, 5.569], [1.026, 5.926, 5.973], [5.529, 4.662, 6.114], [4.401, 1.049, 17.251], [3.894, 6.168, 21.328], [6.382, 0.922, 23.087], [3.895, 9.668, 21.33], [6.652, 2.615, 19.091], [6.424, 6.169, 21.13], [1.177, 6.164, 21.151], [2.882, 9.953, 17.974], [6.381, 4.42, 23.084], [3.582, 0.914, 23.148], [5.226, 0.968, 19.414], [8.822, 7.916, 23.15], [1.136, 4.415, 23.107], [6.382, 7.925, 23.08], [9.151, 2.661, 21.336], [0.214, 3.009, 17.17], [6.813, 9.67, 18.923], [1.205, 9.512, 19.005], [2.433, 7.856, 19.364], [7.794, 0.988, 18.856], [7.751, 4.253, 19.02], [6.424, 9.675, 21.126], [2.433, 6.165, 22.731], [5.967, 3.684, 14.94], [1.158, 6.142, 19.005], [6.235, 5.446, 15.859], [10.269, 0.913, 21.63], [9.169, 7.788, 17.419], [7.674, 9.666, 22.715], [7.12, 1.971, 13.435], [1.178, 9.666, 21.15], [3.968, 7.904, 16.006], [5.21, 4.453, 19.552], [2.433, 2.664, 22.73], [5.335, 6.085, 17.626], [10.266, 4.413, 21.633], [7.843, 7.783, 19.061], [7.674, 6.166, 22.717], [2.433, 9.666, 22.731], [9.151, 9.664, 21.334], [10.411, 7.858, 19.401], [5.392, 2.972, 17.502], [6.426, 2.664, 21.128], [1.17, 2.867, 18.966], [2.685, 6.292, 17.466], [3.953, 5.139, 15.72], [7.674, 2.662, 22.717], [3.582, 7.915, 23.147], [5.013, 4.418, 21.611], [3.965, 8.145, 18.1], [6.823, 6.009, 19.055], [1.178, 2.66, 21.148], [3.897, 2.667, 21.332], [9.617, 4.467, 16.193], [3.959, 4.409, 17.973], [0.261, 9.207, 17.217], [5.012, 7.919, 21.609], [5.014, 0.918, 21.61], [2.882, 2.557, 17.739], [1.137, 7.917, 23.108], [8.82, 4.412, 23.148], [10.52, 4.437, 19.545], [10.267, 7.916, 21.633], [5.346, 9.647, 17.526], [0.424, 0.928, 19.292], [2.463, 4.521, 19.261], [1.138, 0.917, 23.108], [8.824, 0.912, 23.149], [10.43, 6.039, 17.327], [9.152, 6.165, 21.338], [3.58, 4.417, 23.146], [5.331, 7.958, 19.512], [7.946, 9.392, 17.17], [1.934, 9.445, 15.545], [1.97, 2.659, 15.282], [9.049, 7.736, 15.226], [2.104, 9.84, 13.006], [6.175, 9.31, 15.276], [8.93, 2.787, 12.083], [6.534, 6.98, 14.621], [1.864, 6.959, 14.924], [5.955, 0.631, 11.898], [0.303, 4.34, 14.672], [9.371, 0.849, 16.941], [5.465, 3.795, 12.76], [7.798, 6.01, 17.094], [3.352, 0.743, 15.67], [1.248, 5.82, 12.993]]}, "run_times": ["melt and quench of 2 cells with the learned potential PET-MAD, 64 runs (160 atoms): 1,929 to 5,325 s each on 4 vCPUs (AMD EPYC, Intel Xeon).", "r²SCAN relaxation, 127 runs (160 atoms): 106 to 887 s each on 16 vCPUs (AMD EPYC, Intel Xeon).", "HSE06 single point, 4 runs (160 atoms): 398 to 723 s each on 16 vCPUs (AMD EPYC, Intel Xeon)."]}